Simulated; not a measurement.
{"formula": "La8CN3", "space_group": "C2/m", "property": "magnetic moments under pressure", "method": {"name": "r²SCAN+rVV10, from cells of slightly less and more volume with the shape and atoms relaxed, at 0 K", "program": "dft", "known_error": "In our tests of r²SCAN on three strongly magnetic metals, the net moment's fall with pressure was within 12% of the measured one in two of them, but three times too small in YFe₂, and in 29 crystals whose d ln m/d ln V was 1 or more, another meta-GGA found no magnetic order in half, and typically differed by a factor of two in the rest."}, "notes": ["Its molecules, chains or layers are only weakly bound to one another, so the modulus, and any slope per GPa, is rough.", "The remaining notes are on the crystal's structure and ground state.", "r²SCAN+rVV10 can give a metal moments that are too large, or that the real one lacks, and can choose the wrong order."], "structure": {"cell": {"a": 12.826, "b": 7.423, "c": 8.193, "beta": 125.87}, "sites": [["La", "4i", 0.248, 0, 0.2137], ["La", "4i", 0.2537, 0, 0.7879], ["La", "8j", 0.003, 0.2523, 0.7855], ["C", "2a", 0, 0, 0], ["N", "2b", 0, 0.5, 0], ["N", "4e", 0.25, 0.25, 0]], "relaxed_in": "r²SCAN+rVV10", "starting_structure": "a calculated one from the Alexandria database"}, "values": {"log_moment_slope_with_log_volume": 0.36, "hydrostatic_bulk_modulus_GPa": 43.1}, "ground_state": {"method": "r²SCAN+rVV10", "program": "dft", "energy_above_hull_meV_per_atom": 17, "magnetic_order": "ferromagnetic", "kind_of_order_is_decided_in_this_method": false}, "notes_on_the_results": {"notes": ["With 2% less and more volume (steps of 0.02 in ln V), and the shape and atoms relaxed, in the same magnetic order, the pressure changes by +0.89 and −0.83 GPa, which is a bulk modulus of 43.1 GPa. Each 1% of volume changes a by 0.25%, b by 0.27% and c by 0.18%, and the angles too.", "The integral of the spin density's size, which is 0.29 μB per atom, changes by −0.77% when squeezed and by +0.66% when stretched, so d ln m/d ln V is 0.36. The net moment changes by −0.003 and +0.016 μB per formula unit."]}, "run_times": {"this_property": ["r²SCAN+rVV10 relaxation in a fixed cell, 7 runs (12 atoms, 294 k-points, spin-polarised): from 76 s (2 steps) to 2.2 min (4 steps) on 16 vCPUs (AMD EPYC), summing to 13 min."]}}